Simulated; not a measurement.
{"formula": "Y3AlN2", "space_group": "P6_3/mmc", "property": "band gap", "method": {"name": "HSE06, without phonons or spin–orbit coupling", "program": "dft", "known_error": "In our tests HSE06 closed several narrow gaps, of up to 0.3 eV, and an optical one of 0.75 eV. A zero can also be false where the real crystal has a lower symmetry."}, "notes": ["The calculation keeps the crystal's symmetry, so it could miss a gap that needs orbitals or charges to order, or atoms to pair."], "structure": {"cell": {"a": 3.482, "c": 21.04}, "sites": [["Y", "2a", 0, 0, 0], ["Y", "4f", "1/3", "2/3", 0.1304], ["Al", "2b", 0, 0, 0.25], ["N", "4f", "1/3", "2/3", 0.5689]], "relaxed_in": "r²SCAN", "starting_structure": "a calculated one from the Open Quantum Materials Database"}, "values": {"band_gap_eV": 0.0}, "ground_state": {"method": "r²SCAN", "program": "dft", "energy_above_hull_meV_per_atom": 121, "band_gap_eV": 0.0, "magnetic_order": "none"}, "run_times": {"this_property": ["HSE06 single point with band energies (12 atoms, 128 k-points, bands at 7 k-points): 2.9 min on 16 vCPUs (AMD EPYC)."]}}